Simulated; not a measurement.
{"formula": "Ni6PtSb", "space_group": "P-6m2", "property": "plasma frequency and Fermi velocity", "method": {"name": "r²SCAN", "program": "The DFT code and BoltzTraP2 26.3.1", "known_error": "In our tests on 28 metals, its plasma frequencies missed the measured ones by 13% in the median and were mostly too high, most of all in the magnets Fe and FeSn, at 1.7 and 2.6 times the measured."}, "notes": ["BoltzTraP2 interpolated the bands from 189 irreducible k-points. The sums over the Fermi surface are at 300 K, without spin–orbit coupling. The plasma frequency is Drude's, unscreened. All electrons are taken to have one mean free path λ, which isn't calculated. Correlations that make electrons heavier are left out.", "These are the figures of the magnetic order that is given, and can change much with that order.", "The remaining notes are on the crystal's structure and ground state.", "r²SCAN can give a metal moments that are too large, or that the real one lacks, and can choose the wrong order."], "structure": {"cell": {"a": 5.161, "c": 4.232}, "sites": [["Ni", "3j", 0.5075, 0.4925, 0], ["Ni", "3k", 0.8308, 0.1692, 0.5], ["Pt", "1a", 0, 0, 0], ["Sb", "1d", "1/3", "2/3", 0.5]], "relaxed_in": "r²SCAN", "starting_structure": "a calculated one from the Alexandria database"}, "values": {"plasma_frequency_eV": 3.66, "rms_fermi_velocity_1e5_m_per_s": 2.14, "resistivity_times_mean_free_path_1e-16_ohm_m2": 10.3, "lowest_plasma_frequency_eV": 3.42, "highest_plasma_frequency_eV": 4.1, "resistivity_times_mean_free_path_along_best_axis_1e-16_ohm_m2": 8.5, "resistivity_times_mean_free_path_along_worst_axis_1e-16_ohm_m2": 11.5, "spin_polarisation_of_current_percent": 41}, "ground_state": {"method": "r²SCAN", "program": "dft", "energy_above_hull_meV_per_atom": 63, "magnetic_order": "ferromagnetic"}, "notes_on_the_results": {"notes": ["The plasma frequency is 3.42 eV in the ab plane and 4.10 along c, with a root mean square of 3.66.", "The resistivity times λ is 11.5 × 10⁻¹⁶ Ω m² in the ab plane and 8.50 along c, with a harmonic mean of 10.3.", "The mean plasma frequency is 3.07 eV for the majority spin and 2.00 eV for the minority spin, which add in squares. In these sums the two spins have 0.24 and 1.13 states per eV and atom, with root-mean-square velocities of 4.30 and 1.28 × 10⁵ m/s. With one relaxation time, the current's spin polarisation is 41%, in favour of the majority spin."]}, "run_times": {"this_property": ["r²SCAN single point with band energies, 3 runs (8 atoms, 1,200 k-points, spin-polarised): from 20 s (bands at 72 k-points) to 29 s (bands at 320 k-points) on 16 vCPUs (AMD EPYC), summing to 74 s.", "BoltzTraP2, band interpolation and Boltzmann transport, 2 runs (8 atoms, 16 bands): 10 s (72 irreducible k-points) and 13 s (189 irreducible k-points) on 4 vCPUs (AMD EPYC).", "Together these used 21 vCPU-minutes."]}}